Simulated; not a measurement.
{"formula": "YVO4", "space_group": "Cmcm", "property": "electric field gradients and quadrupole couplings", "method": {"name": "r²SCAN", "program": "dft", "known_error": "In our tests on 74 crystals, 83 quadrupole couplings of various elements lay typically 10% from the measured ones, and within 25% four times in five, though small ones can be far off."}, "notes": ["The gradients are for atoms at rest. Vzz is the tensor's principal value of largest size. A coupling is the size of eQVzz/h, for the isotope's tabulated quadrupole moment Q (Stone, IAEA, INDC(NDS)-0833, 2021). A site's number counts its element's sites in the structure's order.", "The remaining notes are on the crystal's structure and ground state.", "In our tests on thirteen oxides of pentavalent V, the gap in r²SCAN was from 13% narrower than the measured one to 30% wider, and more often wider."], "structure": {"cell": {"a": 5.781, "b": 8.639, "c": 7.165}, "sites": [["Y", "4a", 0, 0, 0], ["V", "4c", 0, 0.3648, 0.25], ["O", "8f", 0, 0.2555, 0.0582], ["O", "8g", 0.2452, 0.9757, 0.25]], "relaxed_in": "r²SCAN", "starting_structure": "a calculated one from the Open Quantum Materials Database"}, "values": {"sites": {"Y": {"Vzz_1e21_V_per_m2": 7.83, "asymmetry": 0.6}, "V": {"Vzz_1e21_V_per_m2": 1.69, "asymmetry": 0.15, "Vzz_axis": "along b", "isotope": "51V", "quadrupole_coupling_size_MHz": 2.13, "highest_NQR_line_MHz": 0.455}, "O1": {"Vzz_1e21_V_per_m2": 1.41, "asymmetry": 0.41, "isotope": "17O", "quadrupole_coupling_size_MHz": 0.87, "highest_NQR_line_MHz": 0.253}, "O2": {"Vzz_1e21_V_per_m2": 2.54, "asymmetry": 0.13, "isotope": "17O", "quadrupole_coupling_size_MHz": 1.58, "highest_NQR_line_MHz": 0.471}}}, "ground_state": {"method": "r²SCAN", "program": "dft", "energy_above_hull_meV_per_atom": 97, "magnetic_order": "none"}, "notes_on_the_results": {"notes": ["By Löwdin's projections, V's d orbitals hold 3.26 electrons, and dxy + dx²−y² − (dxz + dyz)/2 − dz² is +0.01, with z along the axis of Vzz. These counts move charge from anions to cations, so they compare only between sites with like neighbours, and to about 0.03 electron. A positive imbalance makes Vzz more positive, but uneven p orbitals, which aren't counted, often outweigh it.", "The remaining notes are on the crystal's structure and ground state.", "The crystal lies 97 meV per atom above another structure of this formula, a measured one (COD 9009764) in space group I4_1/amd."]}, "run_times": {"this_property": ["r²SCAN single point with electric field gradients (12 atoms, 240 k-points): 10 s on 4 vCPUs (AMD EPYC).", "r²SCAN single point (12 atoms, 240 k-points): 16 s on 4 vCPUs (AMD EPYC).", "Together these used 1.7 vCPU-minutes."]}}